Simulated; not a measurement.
{"formula": "Mg3Hf2In3", "space_group": "Pmmm", "property": "relaxed structure and formation energy", "method": {"name": "r²SCAN", "program": "dft", "known_error": "On alloys and other crystals with few anions or none in our tests, it missed measured formation enthalpies by 0.05 eV per atom and volumes by 1.5% on average. Its competing phases and elements may have used one too. Put on one zero, their energies agreed within 0.13 meV per atom in nine of ten, but about one magnetic run in fifty ended in another state."}, "notes": ["A learned potential took the relaxation's first steps, and DFT finished it. No distortion of lower symmetry was looked for, except any that an order of spins or orbitals brings, so the crystal may be unstable against one.", "The values with spin–orbit coupling rest on a further run, with no atom moved. All the others leave it out.", "The hull is built from a list of measured and predicted phases of these elements, in the same method. Most of those were relaxed by a learned potential and then loosely by DFT, which in a few left the potential's cell as it was.", "In our tests the cohesive energies of 22 transition metals missed by 0.4 eV per atom on average, and a compound carries its elements' errors in proportion.", "The states at the Fermi level are averaged over about 0.1 eV.", "A label such as Mg1 counts that element's sites, in the structure's order.", "The formation energy is relative to hcp Mg, hcp Hf and tetragonal In.", "Our list of phases has no other structure of this formula, so none was compared."], "values": {"formation_energy_eV_per_atom": -0.187, "energy_above_hull_meV_per_atom": 5, "cohesive_energy_eV_per_atom": 3.32, "band_gap_eV": 0.0, "states_at_fermi_level_per_eV_per_atom": 0.35, "unenhanced_sommerfeld_coefficient_mJ_per_K2_per_mol_of_atoms": 0.83, "density_g_per_cm3": 7.64, "volume_Å3_per_atom": 21.05, "magnetic_order": "none", "formation_energy_with_spin_orbit_eV_per_atom": -0.189, "band_gap_with_spin_orbit_eV": 0.0, "states_at_fermi_level_with_spin_orbit_per_eV_per_atom": 0.36, "dimensions_of_bonding": 3, "is_polar": false, "nearest_neighbours_Å": {"Hf–In": 3.05, "Mg–Mg": 3.05, "Mg–In": 3.07}, "neighbours": {"Mg1": "4 Mg at 3.05 Å, 4 Hf at 3.12 Å and 4 In at 3.13 Å [cuboctahedron]", "Mg2": "2 Mg at 3.05 Å, 6 In (2 at 3.07, 2 at 3.10 and 2 at 3.12 Å) and 4 Hf at 3.13 Å [cuboctahedron]", "Hf": "6 In (2 at 3.05, 2 at 3.07 and 2 at 3.10 Å) and 6 Mg (2 at 3.12 and 4 at 3.13 Å) [cuboctahedron]", "In1": "4 Hf at 3.07 Å, 4 Mg at 3.10 Å and 4 In at 3.13 Å [cuboctahedron]", "In2": "8 Mg (4 at 3.07 and 4 at 3.13 Å) and 4 Hf at 3.10 Å [cuboctahedron]", "In3": "4 Hf at 3.05 Å, 4 Mg at 3.12 Å and 4 In at 3.13 Å [cuboctahedron]"}, "lowest_mixture_of_other_formulas": [{"formula": "MgHf2In3", "space_group": "Cmmm", "share_of_atoms": 0.45, "formation_energy_eV_per_atom": -0.254, "structure_is_by_analogy": true}, {"formula": "Mg3In", "space_group": "Pm-3m", "share_of_atoms": 0.4, "formation_energy_eV_per_atom": -0.111, "structure_is_from": "the Materials Project"}, {"formula": "Hf2In", "space_group": "I4/mmm", "share_of_atoms": 0.15, "formation_energy_eV_per_atom": -0.22, "structure_is_by_analogy": true}], "energy_above_that_mixture_meV_per_atom": 5}, "structure": {"cell": {"a": 4.392, "b": 4.45, "c": 8.616}, "sites": [["Mg", "1a", 0, 0, 0], ["Mg", "2s", 0.5, 0, 0.246], ["Hf", "2r", 0, 0.5, 0.2542], ["In", "1c", 0, 0, 0.5], ["In", "1f", 0.5, 0.5, 0], ["In", "1h", 0.5, 0.5, 0.5]], "relaxed_in": "r²SCAN", "before_relaxation": {"source": "a calculated one from the Alexandria database", "space_group": "Pmmm", "cell": {"a": 4.406, "b": 4.472, "c": 8.682}, "sites": [["Mg", "1a", 0, 0, 0], ["Mg", "2s", 0.5, 0, 0.2452], ["Hf", "2r", 0, 0.5, 0.2531], ["In", "1c", 0, 0, 0.5], ["In", "1f", 0.5, 0.5, 0], ["In", "1h", 0.5, 0.5, 0.5]]}}, "notes_on_the_results": {"notes": ["The relaxed crystal is itself among the listed phases, one from Alexandria.", "No lower state came from starting with parallel or opposed spins."]}, "run_times": {"relaxation_and_ground_state": ["The learned potential PET-MAD, first guess at the structure, which DFT may not use (8 atoms): 9 s on 4 vCPUs (Intel Xeon).", "r²SCAN single point, 9 runs (8 atoms): from 7 s (224 k-points, light settings) to 24 s (75 k-points, spin-polarised) on 4 vCPUs, summing to 2.1 min.", "r²SCAN single point, 4 runs (16 atoms, spin-polarised, light settings): from 7 s (112 k-points) to 11 s (96 k-points) on 16 vCPUs, summing to 34 s.", "r²SCAN relaxation, 2 runs (8 atoms): 9 s (216 k-points, 5 steps) and 18 s (512 k-points, 4 steps) on 4 vCPUs (AMD EPYC).", "r²SCAN single point with band energies (8 atoms, 280 k-points, bands at 246 k-points): 27 s on 4 vCPUs (AMD EPYC 9R45).", "r²SCAN single point with density of states (8 atoms, 120 k-points, 960-point k-mesh for the density of states): 31 s on 4 vCPUs (Intel Xeon 6975P-C).", "r²SCAN+SOC single point with density of states (8 atoms, 120 k-points, 960-point k-mesh for the density of states): 33 s on 16 vCPUs (Intel Xeon).", "Together these used 33 vCPU-minutes."]}}